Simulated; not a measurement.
{"series": "A molecule breaks one of a surface atom's bonds (the etchant: HX; the proton's relay: none; the surface: Si(100)-(2×1), with one H on each dimer atom; the site: 1; the bond: to *Si (a back bond); the atom's end groups: X; the atom's bonds to the solid: 3)", "what_changes": "the halogen X", "about": "These values are gathered from the members' own records, and the series may have further members that aren't given here. A pair of members is compared in the methods that have both. The methods disagree on it if two put it in opposite orders, each by more than any stated margin, and it's otherwise too close to tell if one is within that margin. Signs are counted likewise. A percentage is null where the mean size is within the margin. Agreement between methods doesn't show that they're right.", "quantities": [{"quantity": "the barrier from the lowest earlier minimum on the surface to the saddle, in eV"}, {"quantity": "the largest rise on the whole way from the reactants to the products, any desorption included, in eV"}, {"quantity": "the saddle's energy from the gas, in eV"}, {"quantity": "the adsorption energy, in eV", "methods_and_checks": [{"for": ["F"], "about": "Plane-wave PAW DFT on slabs in the DFT code, with no zero-point terms. A learned potential proposed the structures, r²SCAN+rVV10 converged them, and any other method is a single point on those. Where 17 saddles from the same search were set against experiments, mostly for small molecules on silicon and metals, r²SCAN+rVV10's energy from the gas was off by 0.38 eV on average (70% of their mean size), and too low in 16. Against seven measured activation energies of eliminations from silanes, halodisilanes and germanes in the gas, r²SCAN+rVV10 with zero-point terms was off by 0.18 eV on average (8%), and missed our mark on the changes between like reactions (0.28 eV off, or about 100% of their mean size). On those molecules ωB97M-V (7%) and CCSD(T) (5%) met our marks. The highest step of one atom's removal didn't predict the measured activation energies of eight whole etches of Si and SiO₂, and missed our mark. Three of those, all by halogens or their atoms, had a stage for which no path to a stable product was found, and the other five were off by 0.8 eV on average (about 80%). RPBE has no dispersion term, so can put a state that dispersion binds, as it does a large adsorbed molecule, far too high. The methods' agreement is therefore also counted without it. A value “on a cluster” is a hybrid's on the slab, corrected to the named method on a cluster that is cut from it, and so isn't independent of that hybrid's."}, {"for": ["Cl"], "about": "Plane-wave PAW DFT on slabs in the DFT code, with no zero-point terms. A learned potential proposed the structures, r²SCAN+rVV10 converged them, and any other method is a single point on those. Where 17 saddles from the same search were set against experiments, mostly for small molecules on silicon and metals, r²SCAN+rVV10's energy from the gas was off by 0.38 eV on average (70% of their mean size), and too low in 16. Against seven measured activation energies of eliminations from silanes, halodisilanes and germanes in the gas, r²SCAN+rVV10 with zero-point terms was off by 0.18 eV on average (8%), and missed our mark on the changes between like reactions (0.28 eV off, or about 100% of their mean size). On those molecules ωB97M-V (7%) and CCSD(T) (5%) met our marks. The highest step of one atom's removal didn't predict the measured activation energies of eight whole etches of Si and SiO₂, and missed our mark. Three of those, all by halogens or their atoms, had a stage for which no path to a stable product was found, and the other five were off by 0.8 eV on average (about 80%). RPBE has no dispersion term, so can put a state that dispersion binds, as it does a large adsorbed molecule, far too high. The methods' agreement is therefore also counted without it."}]}, {"quantity": "the reaction energy, in eV", "methods_and_checks": [{"for": ["F"], "about": "Plane-wave PAW DFT on slabs in the DFT code, with no zero-point terms. A learned potential proposed the structures, r²SCAN+rVV10 converged them, and any other method is a single point on those. Where 17 saddles from the same search were set against experiments, mostly for small molecules on silicon and metals, r²SCAN+rVV10's energy from the gas was off by 0.38 eV on average (70% of their mean size), and too low in 16. Against seven measured activation energies of eliminations from silanes, halodisilanes and germanes in the gas, r²SCAN+rVV10 with zero-point terms was off by 0.18 eV on average (8%), and missed our mark on the changes between like reactions (0.28 eV off, or about 100% of their mean size). On those molecules ωB97M-V (7%) and CCSD(T) (5%) met our marks. The highest step of one atom's removal didn't predict the measured activation energies of eight whole etches of Si and SiO₂, and missed our mark. Three of those, all by halogens or their atoms, had a stage for which no path to a stable product was found, and the other five were off by 0.8 eV on average (about 80%). RPBE has no dispersion term, so can put a state that dispersion binds, as it does a large adsorbed molecule, far too high. The methods' agreement is therefore also counted without it. A value “on a cluster” is a hybrid's on the slab, corrected to the named method on a cluster that is cut from it, and so isn't independent of that hybrid's."}, {"for": ["Cl"], "about": "Plane-wave PAW DFT on slabs in the DFT code, with no zero-point terms. A learned potential proposed the structures, r²SCAN+rVV10 converged them, and any other method is a single point on those. Where 17 saddles from the same search were set against experiments, mostly for small molecules on silicon and metals, r²SCAN+rVV10's energy from the gas was off by 0.38 eV on average (70% of their mean size), and too low in 16. Against seven measured activation energies of eliminations from silanes, halodisilanes and germanes in the gas, r²SCAN+rVV10 with zero-point terms was off by 0.18 eV on average (8%), and missed our mark on the changes between like reactions (0.28 eV off, or about 100% of their mean size). On those molecules ωB97M-V (7%) and CCSD(T) (5%) met our marks. The highest step of one atom's removal didn't predict the measured activation energies of eight whole etches of Si and SiO₂, and missed our mark. Three of those, all by halogens or their atoms, had a stage for which no path to a stable product was found, and the other five were off by 0.8 eV on average (about 80%). RPBE has no dispersion term, so can put a state that dispersion binds, as it does a large adsorbed molecule, far too high. The methods' agreement is therefore also counted without it."}], "agreement": {"margin": 0.03, "all methods but CCSD(T) on a cluster and RPBE": {"on_each_pair's_order": {"agree": 1, "disagree": 0}}, "all methods": {"on_each_pair's_order": {"agree": 1, "disagree": 0}}, "HSE06-D3(BJ) against r²SCAN+rVV10": {"on_each_pair's_order": {"agree": 1, "disagree": 0}, "mean_difference": 0.145, "mean_absolute_difference_as_percent_of_the_mean_size": 28.7}, "rev-vdW-DF2 against r²SCAN+rVV10": {"on_each_pair's_order": {"agree": 1, "disagree": 0}, "mean_difference": 0.08, "mean_absolute_difference_as_percent_of_the_mean_size": 15.8}, "ωB97M-V against r²SCAN+rVV10": {"on_each_pair's_order": {"agree": 1, "disagree": 0}, "mean_difference": -0.045, "mean_absolute_difference_as_percent_of_the_mean_size": 8.9}, "RPBE against r²SCAN+rVV10": {"on_each_pair's_order": {"agree": 1, "disagree": 0}, "mean_difference": 0.55, "mean_absolute_difference_as_percent_of_the_mean_size": 108.9}}}]}